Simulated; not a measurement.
{"formula": "MnRhSi", "space_group": "Pnma", "property": "magnetic moments under pressure", "method": {"name": "r²SCAN, from cells of slightly less and more volume with the shape and atoms relaxed, at 0 K", "program": "dft", "known_error": "In our tests of r²SCAN on three strongly magnetic metals, the net moment's fall with pressure was within 12% of the measured one in two of them, but three times too small in YFe₂, and in 29 crystals whose d ln m/d ln V was 1 or more, another meta-GGA found no magnetic order in half, and typically differed by a factor of two in the rest."}, "notes": ["r²SCAN can give V, Cr or Mn moments that are too large, or that the real metal lacks, and may then make it far too soft. In one test, on ten metals in which a third or more of the atoms were of those elements and had at least 1 μB, three bulk moduli were 24 to 43% below the measured ones, and the rest within 18%.", "The remaining notes are on the crystal's structure and ground state.", "r²SCAN can give a metal moments that are too large, or that the real one lacks, and can choose the wrong order.", "r²SCAN's large moments on Mn made several metals' volumes over 5% too large in our tests."], "structure": {"cell": {"a": 6.094, "b": 3.817, "c": 7.176}, "sites": [["Mn", "4c", 0.027, 0.25, 0.1808], ["Rh", "4c", 0.1611, 0.25, 0.5639], ["Si", "4c", 0.2736, 0.25, 0.8771]], "relaxed_in": "r²SCAN", "starting_structure": "a calculated one from the Materials Project"}, "values": {"log_moment_slope_with_log_volume": 0.54, "hydrostatic_bulk_modulus_GPa": 148}, "ground_state": {"method": "r²SCAN", "program": "dft", "energy_above_hull_meV_per_atom": 0, "magnetic_order": "ferromagnetic"}, "notes_on_the_results": {"notes": ["With 2% less and more volume (steps of 0.02 in ln V), and the shape and atoms relaxed, in the same magnetic order, the pressure changes by +3.10 and −2.84 GPa, which is a bulk modulus of 148 GPa. Each 1% of volume changes a by 0.61%, b by 0.26% and c by 0.13%.", "The integral of the spin density's size, which is 1.47 μB per atom, changes by −1.09% when squeezed and by +1.06% when stretched, so d ln m/d ln V is 0.54. The net moment changes by −0.040 and +0.039 μB per formula unit."]}, "run_times": {"this_property": ["r²SCAN relaxation in a fixed cell, 6 runs (12 atoms, 540 k-points, spin-polarised): from 22 s (1 step) to 44 s (4 steps) on 16 vCPUs (AMD EPYC), summing to 3.2 min."]}}